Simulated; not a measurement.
{"formula": "In2Se", "space_group": "P-3m1", "property": "orbital make-up of the electronic states", "method": {"name": "r²SCAN+rVV10, with Löwdin's projections of the states", "program": "our DFT code", "known_error": "In our tests on 61 crystals, our DFT code and VASP agreed within 0.05 eV on a centre and 1 point on a share nine times in ten, but another choice of orbitals often changes a share by 10 to 60% of itself, and typically moves a centre by 0.1 eV, or by 0.3 for an early metal's d and 0.7 for a metal's p."}, "notes": ["Our DFT code projects the states on free atoms' orbitals, made orthogonal by Löwdin's method, and our own script averages over energy, so counts and shares are approximate.", "A shell's centre is the mean energy of the middle 80% of its filled states, over all its element's atoms, and its marks are the means around their 10% and 90% points. Its count includes its share of the bonds, so a formally empty shell has one too.", "Energies are from the Fermi level, and states are counted down to −17 eV. A shell may have gaps between its marks, so its centre is a mean and needn't be a level. Weight in a distant band can pull a mark far out, and the centre too.", "Densities of states are of both spins, and are converged to about 5%, except beside narrow peaks and in dips. Those at the Fermi level are averaged over about 0.1 eV, so beside a steep edge they take in its tail.", "The rest of the states lies in shells that aren't named, such as most elements' outer s, or in no orbital, as between the atoms.", "These states are calculated without spin–orbit coupling, which would split In 5p and Se 4p."], "values": {"filled_shells": {"In 5s": {"electrons_per_atom": 1.4, "centre_eV": -4.95, "lower_mark_eV": -7.9, "upper_mark_eV": -1.0}, "In 5p": {"electrons_per_atom": 1.5, "centre_eV": null, "lower_mark_eV": null, "upper_mark_eV": -1.0}, "Se 4p": {"electrons_per_atom": 4.5, "centre_eV": -3.94, "lower_mark_eV": -6.6, "upper_mark_eV": -2.0}}, "states_at_the_fermi_level_per_eV_per_atom": 0.29, "mean_states_per_eV_per_atom_in_ranges_from_the_fermi_level": {"−1.5 to 0 eV": 0.25, "−0.3 to 0 eV": 0.3, "0 to 0.3 eV": 0.29, "0 to 1.5 eV": 0.42}, "shares_at_the_fermi_level_percent": {"In 5p": 53, "In 5s": 27, "Se 4p": 13, "the rest": 7}, "states_at_the_fermi_level_per_eV_per_atom_of_its_element": {"In 5s": 0.12, "In 5p": 0.23, "Se 4p": 0.12}}, "structure": {"cell": {"a": 4.099, "c": 5.496}, "sites": [["In", "2d", "1/3", "2/3", 0.3137], ["Se", "1a", 0, 0, 0]], "relaxed_in": "r²SCAN+rVV10", "starting_structure": "a calculated one from the Alexandria database"}, "ground_state": {"method": "r²SCAN+rVV10", "program": "our DFT code", "energy_above_hull_meV_per_atom": 49, "magnetic_order": "none"}, "notes_on_the_results": {"notes": ["Part of In 5p lies far down, among the s bands, which pull its lower mark down to −11.9 eV, and can pull its centre too, which comes out at −4.51 eV, so neither is given as a value.", "Within 1.5 eV of the Fermi level the density of states, per eV and atom and averaged over about 0.1 eV, is highest (0.55) at the upper end of that range. Within 1.5 eV of the Fermi level it is lowest (0.22) at −0.85 eV."]}, "run_times": {"this_property": ["Our DFT code, r²SCAN+rVV10 single point with density of states (3 atoms, 700 k-points, 4,332-point k-mesh for the density of states): 21 s on 4 vCPUs (AMD EPYC)."]}}